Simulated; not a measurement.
{"material": "amorphous Hf₄₈La₂₉Al₂₃ oxide", "nominal_atomic_percent": {"Al": 8.39, "Hf": 17.52, "La": 10.58, "O": 63.5}, "how_its_cells_were_made": "The learned potential PET-MAD-S 1.6 cooled 6 melts of about 99 atoms (starting temperature 4000 to 4500 K) at 88 to 99 K/ps, with its pressure corrected to DFT's, to 45% of their starting temperature, and then to 300 K in a few ps. VASP, in r²SCAN+rVV10 without spin, then relaxed each glass's atoms and volume at 0 K. Springs kept the hot anions from pairing. So fast a quench leaves more disorder than a real glass has, and the composition may really crystallise or unmix.", "cells": 6, "density": {"method": "The volume that VASP's r²SCAN+rVV10 gave after the learned potential's quench.", "known_error": "It was 4% from the measured density (root mean square) in 45 oxide glasses and dense films.", "g_per_cm3": 7.23}, "thermal_conductivity": {"method": "Calculated by the harmonic theory of Allen and Feldman, in r²SCAN+rVV10 without spin, by our plane-wave PAW DFT code. That relaxed each cell's atoms again at its volume, to 0.003 eV/Å, and found its force constants by perturbation theory, at 500 eV and Γ. They were interpolated to 4×4×4 wavevectors, with the long-ranged forces of the Born charges. A mode's diffusivity sums its couplings to the others by the heat flux, and we gave that sum's delta function a Gaussian's standard deviation of 1.1 to 1.2 meV, which is four spacings of the lower half of the modes. The modes have Bose–Einstein statistics, and the structure is frozen at every temperature. Anharmonicity, the long free paths of sound waves, any electrons' heat and a film's interfaces are left out.", "known_error": "It usually reads low, and it failed its check on films. For about 55 bulk oxide glasses at room temperature, it gave a median 0.8 of the measured value, and 0.65 to 1.1 for eight in ten. About a quarter of those were measured as diffusivities, which we multiplied by our own heat capacities. For 19 oxide and nitride films the median was 0.8 too, but that range was 0.5 to 1.6, and it predicted the changes between one laboratory's films no better than assuming none. In–Zn and In–Ga–Zn oxides read 0.45 to 0.75, and no oxide of Hf or Zr could be checked. Other temperatures are nearly unchecked, and the cold values can be much lower still, as Si₃N₄'s was at 100 K.", "numerical_tests": "In tests on three to fourteen oxide cells each, other k-points, a higher cutoff or HSE06 moved the value at 300 K by under 2%. Twice the atoms moved Al₂O₃'s by 2%, and SiO₂'s by −1 ± 8%. VASP's force constants, with our own sum, agreed within 3% in two cells.", "at_300_k_w_per_m_k": 0.752, "its_standard_error_over_the_cells": 0.02, "by_cell_at_300_k_w_per_m_k": {"1": 0.765, "2": 0.7, "3": 0.806, "4": 0.776, "5": 0.743, "6": 0.723}, "thermal_diffusivity_at_300_k_mm2_per_s": 0.321, "by_temperature_w_per_m_k": {"100 K": 0.373, "150 K": 0.514, "200 K": 0.62, "250 K": 0.697, "300 K": 0.752, "400 K": 0.821, "500 K": 0.859, "600 K": 0.882}}, "minimum_thermal_conductivity": {"method": "Cahill and Pohl's formula, for comparison, with the speeds of sound from Voigt's averages of VASP's r²SCAN+rVV10 elastic constants. For those a learned potential proposed how the ions follow a strain.", "known_error": "For about 75 oxides and nitrides, the value at 300 K was a median 1.0 times the measured one, and 0.7 to 1.6 for eight in ten. Such cells' Young's moduli average about a fifth under the measured ones, so the speeds are probably a tenth low.", "longitudinal_and_transverse_speeds_km_per_s": [4.84, 2.51], "at_300_k_w_per_m_k": 0.88, "at_high_temperature_w_per_m_k": 0.97}, "thermodynamics": {"method": "Our harmonic sums over the same r²SCAN+rVV10 modes of our DFT code, at constant volume.", "known_error": "They weren't checked against measurements. They leave out anharmonicity, expansion, the glass transition and the configurational entropy.", "heat_capacity_j_per_g_k": {"100 K": 0.14, "150 K": 0.206, "200 K": 0.257, "250 K": 0.296, "300 K": 0.324, "400 K": 0.36, "500 K": 0.381, "600 K": 0.394}, "vibrational_entropy_at_300_k_j_per_k_and_mole_of_atoms": 20.6, "zero_point_energy_mev_per_atom": 67.5}, "vibrations": {"method": "Our sums over the same harmonic r²SCAN+rVV10 modes and Allen–Feldman diffusivities of our DFT code, with the cells pooled. A participation ratio is 1 where all atoms share a mode's energy equally.", "known_error": "They weren't checked against measurements. In four cells of various glasses, VASP's wavenumbers agreed within about 5 cm⁻¹ (root mean square). So small a cell describes the lowest band poorly, and overstates a localised mode's participation ratio.", "columns": ["per cent of the modes", "their mean diffusivity in mm²/s", "per cent of the conductivity at 300 K", "their mean participation ratio at Γ", "per cent of the infrared intensity at Γ, by the Born charges of every cell"], "by_wavenumber_per_cm": {"0 to 50": [2.1, 0.723, 6.2, 0.15, 0.3], "50 to 100": [8.8, 0.44, 15.8, 0.22, 1.1], "100 to 150": [10.2, 0.37, 15.1, 0.25, 2.2], "150 to 200": [8.8, 0.286, 9.8, 0.33, 4.7], "200 to 250": [8.0, 0.244, 7.3, 0.37, 8.1], "250 to 300": [7.3, 0.268, 6.9, 0.36, 9.6], "300 to 350": [7.1, 0.31, 7.4, 0.36, 11.8], "350 to 400": [7.0, 0.315, 7.0, 0.36, 12.4], "400 to 450": [6.7, 0.305, 6.0, 0.34, 9.1], "450 to 500": [6.2, 0.301, 5.1, 0.32, 8.3], "500 to 550": [5.9, 0.286, 4.2, 0.3, 7.2], "550 to 600": [4.8, 0.288, 3.1, 0.27, 5.4], "600 to 650": [3.9, 0.268, 2.1, 0.26, 5.2], "650 to 700": [3.6, 0.254, 1.7, 0.23, 4.0], "700 to 750": [3.2, 0.211, 1.1, 0.17, 3.3], "750 to 800": [2.9, 0.162, 0.7, 0.15, 2.7], "800 to 850": [2.0, 0.107, 0.3, 0.08, 2.2], "850 to 900": [1.0, 0.093, 0.1, 0.06, 1.4], "900 to 950": [0.4, 0.029, 0.0, 0.03, 0.6], "950 to 1000": [0.1, 0.018, 0.0, 0.02, 0.1]}}, "dielectric_response": {"method": "Perturbation theory in r²SCAN+rVV10 by our DFT code, on a shifted 2×2×2 mesh, with the ions' part from the harmonic modes at Γ. One soft mode can dominate that part in a cell, so these are medians over every cell.", "known_error": "These weren't themselves checked against measurements. In 356 oxide cells both constants were a median 2% above those of a method in VASP, whose static constant erred by about 25% against measured oxides. That one was 1.6 to 1.8 times too high for five of nine films with much La or Zr, and only 0.4 to 0.6 of the four highest measured constants, those of Nb₂O₅, SrTa₂O₆, LaLuO₃ and a bismuth borate.", "electronic_dielectric_constant": 3.97, "static_dielectric_constant": 19.2, "mean_born_charges_e": {"Al": 2.83, "Hf": 4.71, "La": 4.17, "O": -2.37}}, "run_times": ["r²SCAN+rVV10 relaxation, perturbation theory with a field and Allen–Feldman sums in our DFT code, 6 runs (96 to 104 atoms): 623 to 1,171 s each on 16 vCPUs (AMD EPYC)."]}